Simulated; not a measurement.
{"formula": "Sr3Pd2Sb4", "space_group": "C2/m", "property": "plasma frequency and Fermi velocity", "method": {"name": "r²SCAN+rVV10", "program": "The DFT code and BoltzTraP2 26.3.1", "known_error": "In our tests on 28 metals, its plasma frequencies missed the measured ones by 13% in the median and were mostly too high, most of all in the magnets Fe and FeSn, at 1.7 and 2.6 times the measured."}, "notes": ["BoltzTraP2 interpolated the bands from 642 irreducible k-points. The sums over the Fermi surface are at 300 K, without spin–orbit coupling. The plasma frequency is Drude's, unscreened. All electrons are taken to have one mean free path λ, which isn't calculated. Correlations that make electrons heavier are left out."], "values": {"plasma_frequency_eV": 2.82, "rms_fermi_velocity_1e5_m_per_s": 4.32, "resistivity_times_mean_free_path_1e-16_ohm_m2": 29.1, "lowest_plasma_frequency_eV": 1.99, "highest_plasma_frequency_eV": 3.3, "resistivity_times_mean_free_path_along_best_axis_1e-16_ohm_m2": 22.0, "resistivity_times_mean_free_path_along_worst_axis_1e-16_ohm_m2": 49.3}, "structure": {"cell": {"a": 11.882, "b": 4.703, "c": 8.979, "beta": 103.36}, "sites": [["Sr", "2a", 0, 0, 0], ["Sr", "4i", 0.3813, 0, 0.3036], ["Pd", "4i", 0.296, 0, 0.6073], ["Sb", "4i", 0.0901, 0, 0.3938], ["Sb", "4i", 0.2909, 0, 0.912]], "relaxed_in": "r²SCAN+rVV10", "starting_structure": "a calculated one from the Alexandria database"}, "ground_state": {"method": "r²SCAN+rVV10", "program": "dft", "energy_above_hull_meV_per_atom": 56, "magnetic_order": "none"}, "notes_on_the_results": {"notes": ["The plasma frequency is 3.30 eV at 9° from [10−1], 3.01 along b and 1.99 at 8° from [101], with a root mean square of 2.82. On their own k-mesh, these sums have 0.44 states per eV and atom at the Fermi level.", "The resistivity times λ is 22.0 × 10⁻¹⁶ Ω m² at 5° from [10−1], 26.6 along b and 49.3 at 11° from [101], with a harmonic mean of 29.1.", "The remaining notes are on the crystal's structure and ground state.", "Another structure of this formula, one from Alexandria in space group C2/m too but with its atoms arranged differently, lies 20 meV per atom below the crystal."]}, "run_times": {"this_property": ["r²SCAN+rVV10 single point with band energies, 5 runs (9 atoms, 200 k-points): from 12 s (bands at 88 k-points) to 32 s (bands at 262 k-points) on 16 vCPUs (AMD EPYC), summing to 1.9 min.", "BoltzTraP2, band interpolation and Boltzmann transport, 3 runs (9 atoms, 5 bands): from 4 s (88 irreducible k-points) to 5 s (642 irreducible k-points) on 4 vCPUs (AMD EPYC), summing to 13 s.", "Together these used 32 vCPU-minutes."]}}